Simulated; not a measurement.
{"formula": "La2PN", "space_group": "P2/c", "property": "band gap under pressure", "method": {"name": "r²SCAN, from cells of slightly less and more volume with the shape and atoms relaxed, at 0 K", "program": "dft", "known_error": "In our tests of r²SCAN on nine mostly stiff crystals without moments, the gap's dE/d ln V was on average 1.0 eV from the measured one and its dE/dP 7 meV per GPa, though a soft crystal's error per GPa can be many times that."}, "values": {"gap_slope_with_pressure_meV_per_GPa": -54.9, "gap_slope_with_log_volume_eV": 2.97, "least_direct_gap_slope_with_log_volume_eV": 2.8, "hydrostatic_bulk_modulus_GPa": 54.0}, "structure": {"cell": {"a": 5.98, "b": 5.947, "c": 12.394, "beta": 116.85}, "sites": [["La", "4g", 0.0976, 0.2243, 0.1046], ["La", "4g", 0.3191, 0.2343, 0.8548], ["P", "4g", 0.3831, 0.2648, 0.3752], ["N", "4g", 0.0502, 0.1707, 0.6233]], "relaxed_in": "r²SCAN", "starting_structure": "a calculated one from the Alexandria database"}, "ground_state": {"method": "r²SCAN", "program": "dft", "energy_above_hull_meV_per_atom": 100, "band_gap_eV": 0.64, "magnetic_order": "none"}, "notes_on_the_results": {"notes": ["With 2% less and more volume (steps of 0.02 in ln V), and the shape and atoms relaxed, the pressure changes by +1.14 and −1.02 GPa, which is a bulk modulus of 54.0 GPa. Each 1% of volume changes a by 0.42%, b by 0.37% and c by 0.24%, and the angles too.", "The r²SCAN gap changes by −60 meV when squeezed and by +58 meV when stretched, so dE/d ln V is 2.97 eV and dE/dP is −54.9 meV per GPa.", "The least direct gap changes by −57 meV when squeezed and by +55 meV when stretched, so its dE/d ln V is 2.80 eV and its dE/dP is −51.9 meV per GPa.", "The remaining notes are on the crystal's structure and ground state.", "At its size, the gap in r²SCAN is typically 20 to 40% too narrow, by our tests, and can be under half the real one."]}, "run_times": {"this_property": ["r²SCAN relaxation in a fixed cell, 7 runs (16 atoms, 100 k-points): from 14 s (4 steps) to 27 s (5 steps) on 16 vCPUs (AMD EPYC), summing to 2.3 min.", "r²SCAN single point with band energies, 3 runs (16 atoms): from 11 s (64 k-points, bands at 36 k-points) to 15 s (64 k-points, bands at 38 k-points) on 16 vCPUs (AMD EPYC), summing to 37 s.", "Together these used 47 vCPU-minutes."]}}